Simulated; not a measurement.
{"material": "Au(111) on NaCl(001) (rock salt structure)", "family": "metal films on oxides and halides", "design": {"metal": "Au(111)", "substrate": "NaCl(001)"}, "interface": "Au(111) on NaCl(001) (rock salt structure)", "metal_structure": "fcc", "model": "A clean film on a clean face, at 0 K. It is strained to a common cell with at least six of its atoms to a layer, and never to a smaller one or a multiple of that, even where the two lattices match, so it usually meets the face at many different sites. The work of adhesion is the work to part them, or twice the metal's surface energy if that is less. The contact angle follows from it by the Young–Dupré equation.", "method": "r²SCAN+rVV10 with PAW, in the DFT code. The learned potential PET-MAD searched for the face's reconstruction and the film's placing, and DFT relaxed the lowest that it found, with the ceramic's lower half held and the film's outer layers rigid. There is no dipole correction. Each material's crystal, the ceramic's surface energy and the metal's were calculated once beforehand, and aren't among this design's timed runs. The crystals are from the DFT code, and a surface energy whose method isn't given above is from the DFT code.", "check_against_measurements": {"summary": "The work of adhesion was compared with published wetting, mostly read at second hand (Harding 1970, Ogino 1973, Li 1992, Gladkikh 2015, and others). Nearly all is of liquid drops, whose works were divided by 0.78, the median ratio of the liquids' measured tensions to the calculated surface energies. On 46 pairs, changes were 0.73 J/m² off, against 0.84 for predicting none, but changes of substrate alone were no better than predicting none, and Fe, Co and Ni on silica came out about 1 J/m² too low. So the least change is supported only for a change of metal. A single contact angle, fitted to all pairs, does better, at 0.60. Pairs that reacted in the laboratory were left out, though some are allowed here, such as Ti on MgO. The angle was not scored, and the height and the barrier are unchecked. Three pairs that were found later, on Y₂O₃ and BaTiO₃, were missed by 0.4 to 0.6 J/m², and leave those figures nearly as they are. Only 16 of the listed crystals were compared, so the rest are unchecked, as are films of Sb, Bi and compounds.", "properties": {"work of adhesion": {"bar": "missed, with an error in a change of 0.73 J/m² where at most 0.45 was allowed, and 73% of signs right where 80% were needed", "least_change_taken_as_resolved": "0.8 J/m²"}}, "failed": {"a work of adhesion's change between two substrates": "an error in a change of 0.68 J/m², against a bar of 0.45 and 0.60 for predicting no change"}}, "work_of_adhesion_J_per_m2": 0.41, "work_to_part_J_per_m2": 0.41, "work_to_part_before_sides_relax_J_per_m2": 0.41, "work_to_part_by_PET_MAD_J_per_m2": 0.13, "given_back_as_sides_relax_J_per_m2": {"film": 0.0, "ceramic": 0.0}, "contact_angle_degrees": 132, "metal_surface_energy_J_per_m2": 1.22, "ceramic_surface_energy_mean_of_both_faces_J_per_m2": 0.27, "first_layer_above_highest_ceramic_atom_angstrom": 3.09, "first_layer_to_nearest_ceramic_atom": {"Au–Na": {"least_angstrom": 3.22, "mean_angstrom": 3.5, "film_atoms": 15, "film_atoms_near_the_least": 10, "near_means_within_angstrom": 0.35}, "Au–Cl": {"least_angstrom": 3.04, "mean_angstrom": 3.49, "film_atoms": 15, "film_atoms_near_the_least": 7, "near_means_within_angstrom": 0.35}}, "in_the_top_angstrom_of_a_cell_of_the_bare_face": "1 Cl and 1 Na", "area_angstrom2": 108.5, "film_principal_strains": [0.0161, -0.0223], "angle_as_laid_between_film_shortest_in_plane_bond_and_face_shortest_repeat_degrees": 5.2, "k_mesh": [3, 2, 1], "electron_barrier_with_HSE06_edges_eV": 3.68, "ceramic_HSE06_gap_on_its_mesh_eV": 6.65, "barrier_range_over_the_middle_atoms_eV": 0.06, "barrier_definition": "The bulk's HSE06 conduction edge, lined up on the electrostatic potential at the slab's middle atoms, less the slab's r²SCAN+rVV10 Fermi level. The range is the span of those atoms' line-ups. That span is between single sites of a thin, relaxed slab, and isn't the mean's error. In 173 test designs the innermost atoms alone moved the mean by at most about 0.25 eV.", "structure_relaxed_by_PET_MAD": {"cell_angstrom": [[3.937, 7.873, 0.0], [-11.81, 3.937, 0.0], [0.0, 0.0, 27.186]], "elements": ["Na", "Na", "Na", "Na", "Na", "Na", "Na", "Cl", "Cl", "Cl", "Cl", "Cl", "Cl", "Cl", "Na", "Na", "Na", "Na", "Na", "Na", "Na", "Cl", "Cl", "Cl", "Cl", "Cl", "Cl", "Cl", "Na", "Na", "Na", "Na", "Na", "Na", "Na", "Cl", "Cl", "Cl", "Cl", "Cl", "Cl", "Cl", "Au", "Au", "Au", "Au", "Au", "Au", "Au", "Au", "Au", "Au", "Au", "Au", "Au", "Au", "Au", "Au", "Au", "Au", "Au", "Au", "Au", "Au", "Au", "Au", "Au", "Au", "Au", "Au", "Au", "Au", "Au", "Au", "Au", "Au", "Au", "Au", "Au", "Au", "Au", "Au", "Au", "Au", "Au", "Au", "Au", "Au", "Au", "Au", "Au", "Au", "Au", "Au", "Au", "Au", "Au", "Au", "Au", "Au", "Au", "Au"], "positions_angstrom": [[-5.903, 5.905, 5.595], [-5.903, 9.842, 5.595], [-1.966, 5.905, 5.595], [-5.903, 1.969, 5.595], [-9.84, 5.905, 5.595], [1.97, 5.905, 5.595], [-1.966, 1.969, 5.595], [-7.872, 3.937, 5.5], [-7.872, 7.873, 5.5], [-3.935, 3.937, 5.5], [-3.935, 7.873, 5.5], [-11.808, 3.937, 5.5], [0.001, 3.937, 5.5], [0.001, 7.873, 5.5], [-7.873, 3.937, 8.342], [-7.873, 7.873, 8.342], [-3.937, 3.937, 8.342], [-3.937, 7.873, 8.342], [0.0, 0.0, 8.342], [-0.0, 3.937, 8.342], [-0.0, 7.873, 8.342], [-5.905, 5.905, 8.342], [-5.905, 9.842, 8.342], [-1.968, 5.905, 8.342], [-5.905, 1.968, 8.342], [-9.842, 5.905, 8.342], [1.968, 5.905, 8.342], [-1.968, 1.968, 8.342], [-5.907, 5.903, 11.145], [-5.907, 9.835, 11.135], [-1.969, 5.91, 11.141], [-5.91, 1.971, 11.136], [-9.847, 5.91, 11.139], [1.966, 5.908, 11.141], [-1.968, 1.972, 11.142], [-7.881, 3.938, 11.183], [-7.875, 7.875, 11.173], [-3.936, 3.942, 11.178], [-3.939, 7.873, 11.176], [-11.806, 3.937, 11.192], [-0.002, 3.944, 11.178], [0.002, 7.877, 11.178], [-10.572, 11.39, 14.407], [-9.27, 14.015, 14.44], [-12.151, 13.752, 14.422], [-15.028, 13.491, 14.423], [-7.946, 16.639, 14.397], [-10.83, 16.382, 14.404], [-13.721, 16.118, 14.415], [-16.609, 15.851, 14.394], [-7.688, 11.658, 14.382], [-9.527, 18.997, 14.417], [-12.417, 18.739, 14.403], [-15.297, 18.478, 14.41], [-6.372, 14.275, 14.435], [-13.983, 21.104, 14.441], [-5.065, 16.903, 14.418], [-9.049, 10.699, 16.872], [-7.744, 13.316, 16.888], [-10.633, 13.054, 16.892], [-13.516, 12.793, 16.889], [-6.432, 15.945, 16.888], [-9.315, 15.686, 16.884], [-12.202, 15.42, 16.887], [-15.091, 15.157, 16.884], [-17.977, 14.901, 16.874], [-8.002, 18.304, 16.879], [-10.893, 18.043, 16.879], [-13.776, 17.783, 16.877], [-16.661, 17.517, 16.882], [-12.466, 20.405, 16.892], [-15.356, 20.141, 16.894], [-7.552, 9.995, 19.318], [-6.24, 12.619, 19.318], [-9.126, 12.356, 19.318], [-12.013, 12.094, 19.318], [-4.927, 15.243, 19.318], [-7.814, 14.981, 19.318], [-10.701, 14.718, 19.318], [-13.588, 14.456, 19.318], [-16.475, 14.194, 19.318], [-6.502, 17.605, 19.318], [-9.389, 17.343, 19.318], [-12.276, 17.08, 19.318], [-15.162, 16.818, 19.318], [-10.964, 19.705, 19.318], [-13.85, 19.442, 19.318], [-10.526, 11.394, 21.686], [-9.214, 14.019, 21.686], [-12.101, 13.756, 21.686], [-14.988, 13.494, 21.686], [-7.902, 16.643, 21.686], [-10.788, 16.381, 21.686], [-13.675, 16.118, 21.686], [-16.562, 15.856, 21.686], [-7.639, 11.657, 21.686], [-9.476, 19.005, 21.686], [-12.363, 18.742, 21.686], [-15.25, 18.48, 21.686], [-6.327, 14.281, 21.686], [-13.938, 21.104, 21.686], [-5.015, 16.906, 21.686]]}, "structure_relaxed_by_DFT": {"cell_angstrom": [[3.937, 7.873, 0.0], [-11.81, 3.937, 0.0], [0.0, 0.0, 27.186]], "elements": ["Na", "Na", "Na", "Na", "Na", "Na", "Na", "Cl", "Cl", "Cl", "Cl", "Cl", "Cl", "Cl", "Na", "Na", "Na", "Na", "Na", "Na", "Na", "Cl", "Cl", "Cl", "Cl", "Cl", "Cl", "Cl", "Na", "Na", "Na", "Na", "Na", "Na", "Na", "Cl", "Cl", "Cl", "Cl", "Cl", "Cl", "Cl", "Au", "Au", "Au", "Au", "Au", "Au", "Au", "Au", "Au", "Au", "Au", "Au", "Au", "Au", "Au", "Au", "Au", "Au", "Au", "Au", "Au", "Au", "Au", "Au", "Au", "Au", "Au", "Au", "Au", "Au", "Au", "Au", "Au", "Au", "Au", "Au", "Au", "Au", "Au", "Au", "Au", "Au", "Au", "Au", "Au", "Au", "Au", "Au", "Au", "Au", "Au", "Au", "Au", "Au", "Au", "Au", "Au", "Au", "Au", "Au"], "positions_angstrom": [[-5.903, 5.905, 5.595], [-5.903, 9.842, 5.595], [-1.966, 5.905, 5.595], [-5.903, 1.969, 5.595], [-9.84, 5.905, 5.595], [1.97, 5.905, 5.595], [-1.966, 1.969, 5.595], [-7.872, 3.937, 5.5], [-7.872, 7.873, 5.5], [-3.935, 3.937, 5.5], [-3.935, 7.873, 5.5], [-11.808, 3.937, 5.5], [0.001, 3.937, 5.5], [0.001, 7.873, 5.5], [-7.873, 3.937, 8.342], [-7.873, 7.873, 8.342], [-3.937, 3.937, 8.342], [-3.937, 7.873, 8.342], [0.0, 0.0, 8.342], [0.0, 3.937, 8.342], [0.0, 7.873, 8.342], [-5.905, 5.905, 8.342], [-5.905, 9.842, 8.342], [-1.968, 5.905, 8.342], [-5.905, 1.968, 8.342], [-9.842, 5.905, 8.342], [1.968, 5.905, 8.342], [-1.968, 1.968, 8.342], [-5.906, 5.904, 11.126], [-5.897, 9.837, 11.109], [-1.968, 5.907, 11.122], [-5.902, 1.967, 11.133], [-9.835, 5.91, 11.115], [1.964, 5.902, 11.12], [-1.979, 1.971, 11.112], [-7.884, 3.936, 11.131], [-7.872, 7.871, 11.128], [-3.934, 3.943, 11.128], [-3.939, 7.868, 11.127], [-11.806, 3.935, 11.15], [-0.003, 3.943, 11.134], [0.009, 7.87, 11.123], [-10.66, 11.435, 14.218], [-9.355, 14.056, 14.276], [-12.238, 13.794, 14.25], [-15.113, 13.536, 14.253], [-8.034, 16.682, 14.21], [-10.916, 16.424, 14.218], [-13.803, 16.162, 14.24], [-16.692, 15.898, 14.207], [-7.772, 11.699, 14.185], [-9.614, 19.043, 14.243], [-12.5, 18.783, 14.218], [-15.38, 18.522, 14.222], [-6.457, 14.321, 14.268], [-14.065, 21.147, 14.275], [-5.15, 16.945, 14.255], [-9.08, 10.722, 16.629], [-7.783, 13.327, 16.644], [-10.677, 13.065, 16.65], [-13.555, 12.806, 16.65], [-6.473, 15.961, 16.651], [-9.35, 15.706, 16.642], [-12.235, 15.438, 16.646], [-15.128, 15.175, 16.646], [-18.012, 14.923, 16.633], [-8.036, 18.318, 16.635], [-10.934, 18.056, 16.637], [-13.814, 17.801, 16.634], [-16.694, 17.533, 16.637], [-12.502, 20.418, 16.65], [-15.396, 20.156, 16.653], [-7.492, 9.963, 19.004], [-6.18, 12.587, 19.004], [-9.066, 12.325, 19.004], [-11.953, 12.062, 19.004], [-4.867, 15.212, 19.004], [-7.754, 14.949, 19.004], [-10.641, 14.687, 19.004], [-13.528, 14.424, 19.004], [-16.415, 14.162, 19.004], [-6.442, 17.574, 19.004], [-9.329, 17.311, 19.004], [-12.216, 17.049, 19.004], [-15.102, 16.786, 19.004], [-10.904, 19.673, 19.004], [-13.79, 19.411, 19.004], [-10.466, 11.363, 21.371], [-9.154, 13.987, 21.371], [-12.041, 13.725, 21.371], [-14.928, 13.462, 21.371], [-7.842, 16.611, 21.371], [-10.728, 16.349, 21.371], [-13.615, 16.087, 21.371], [-16.502, 15.824, 21.371], [-7.579, 11.625, 21.371], [-9.416, 18.973, 21.371], [-12.303, 18.711, 21.371], [-15.19, 18.448, 21.371], [-6.267, 14.25, 21.371], [-13.878, 21.073, 21.371], [-4.955, 16.874, 21.371]]}, "run_times": ["search of a film's placings with PET-MAD (102 atoms): 46 s on 16 vCPUs (AMD EPYC).", "r²SCAN+rVV10 relaxation of a slab, 5 runs (42 to 102 atoms): 31 to 228 s each on 16 vCPUs (AMD EPYC, Intel Xeon).", "r²SCAN+rVV10 relaxation of a joined cell (102 atoms): 165 s on 16 vCPUs (AMD EPYC).", "r²SCAN+rVV10 relaxation of a bare slab, 2 runs (42 atoms): 32 to 34 s each on 16 vCPUs (AMD EPYC).", "r²SCAN+rVV10 relaxation of a bare film in the DFT code, 2 runs (60 atoms): 70 to 71 s each on 16 vCPUs (AMD EPYC).", "r²SCAN+rVV10 single point of a crystal (2 atoms): 8 s on 16 vCPUs (Intel Xeon).", "HSE06 single point of a crystal (2 atoms): 16 s on 16 vCPUs (Intel Xeon).", "r²SCAN+rVV10 single point of a joined cell (102 atoms): 40 s on 16 vCPUs (AMD EPYC)."]}